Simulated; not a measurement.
{"formula": "NaGdCr2O8", "space_group": "I-4m2", "property": "effective masses", "method": {"name": "r²SCAN without spin–orbit coupling or phonons, as the bare bands' conductivity masses, averaged over each edge's carriers at 300 K", "program": "The DFT code and BoltzTraP2 26.3.1", "known_error": "We have no test on magnets or on bands as narrow as its holes', whose masses depend strongly on the functional, and whose real carriers often hop as small polarons."}, "notes": ["A carrier's mass is the harmonic mean over directions.", "The distance to the next band is the least at one k-point, among the states within 0.1 eV of the edge.", "A density-of-states mass is that of one band with both spins which would hold as many carriers.", "Spin–orbit coupling on its heavy atoms can change the masses markedly.", "The moments are held in their order, which a real crystal may have lost at 300 K. Another order, even of nearly the same energy, can halve or double a heavy mass.", "The remaining notes are on the crystal's structure and ground state.", "The gap in r²SCAN is typically 20 to 30% too narrow, by our tests.", "r²SCAN can choose the wrong magnetic order, or give one to a crystal that really has none."], "caution": "The crystal's structure or ground state is in some doubt; see the notes after the results.", "structure": {"cell": {"a": 7.203, "c": 6.23}, "sites": [["Na", "2a", 0, 0, 0], ["Gd", "2c", 0, 0.5, 0.25], ["Cr", "2b", 0, 0, 0.5], ["Cr", "2d", 0, 0.5, 0.75], ["O", "8i", 0.1841, 0, 0.6545], ["O", "8i", 0.3226, 0, 0.0849]], "relaxed_in": "r²SCAN", "starting_structure": "a calculated one, made by putting other elements into a structure from the Materials Project or the Crystallography Open Database and relaxing it with the learned potential PET-OMat"}, "values": {"electron_mass_mₑ": 1.2, "electron_masses_by_direction_mₑ": {"in the ab plane": 1.2, "along c": 1.2}, "electron_density_of_states_mass_mₑ": 0.76, "effective_density_of_conduction_states_at_300_K_per_cm3": 1.7e+19, "conduction_bottom_at": "Γ", "distance_to_the_next_conduction_band_of_its_spin_eV": 0.41, "distance_to_the_conduction_bottom_of_the_other_spin_eV": 0.08, "hole_mass_mₑ": 5.3, "hole_masses_by_direction_mₑ": {"in the ab plane": 4.3, "along c": 10}, "hole_density_of_states_mass_mₑ": 6.0, "effective_density_of_valence_states_at_300_K_per_cm3": 3.7e+20, "valence_top_at": "Γ", "distance_to_the_next_valence_band_of_its_spin_eV": 0.03, "distance_to_the_valence_top_of_the_other_spin_eV": 0.01}, "ground_state": {"method": "r²SCAN", "program": "dft", "energy_above_hull_meV_per_atom": 0, "magnetic_order": "ferromagnetic", "kind_of_order_is_decided_in_this_method": false}, "notes_on_the_results": {"notes": ["The remaining notes are on the crystal's structure and ground state.", "The magnetic order is undecided, since the lowest states are too close to rank with confidence."]}, "run_times": {"this_property": ["r²SCAN single point with band energies, 5 runs (12 atoms, 256 k-points, spin-polarised): from 8 s (bands at 51 k-points) to 73 s (bands at 320 k-points) on 16 vCPUs, summing to 2.4 min.", "BoltzTraP2, band interpolation and Boltzmann transport (12 atoms, 11 bands, 277 irreducible k-points): 9 s on 4 vCPUs (AMD EPYC).", "Together these used 38 vCPU-minutes."]}}